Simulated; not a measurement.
{"film": "amorphous In–Ga oxide (In:Ga = 1:5)", "defect": "one added H", "method": "Plane-wave PAW DFT in VASP 6.6.1, with the potentials In_d, Ga_d_GW, Zn, O and H, at 450 eV, in a periodic amorphous cell of about 72 metal atoms, made self-consistent at the one k-point (¼, ¼, ¼). Each run begins with a rough one in PBEsol, which in a charged cell gives a BRMIX warning, as it starts from neutral atoms. Every run is a single point at a structure that r²SCAN relaxed in our DFT code, in a cell that a learned potential had quenched. A defect's structure is a minimum from a search about one site. It needn't be the lowest there, nor its charge the stable one. The cell has one defect for about 100 O, and a uniform background cancels any charge. Its O are matched to the perfect film's by the least movement, which also names any vacant site, and a distance from the defect is from the nearest of that site and its H. r²SCAN and LAK are meta-GGAs, and HSE06 is a screened hybrid. A shift is a core electron's binding energy, as XPS sees it, less its element's mean in the perfect cell. An initial-state shift has no hole, and is that of the depth of r²SCAN's 1s level, for the metals too. A shift with the hole comes from the cost in total energy of taking an electron from one atom's O 1s, In 3d, Ga 2p or Zn 2p shell and out of the cell, while the valence electrons relax, without spin, and the atoms and the other core electrons are held. That cost less the 1s level's depth is set against its mean over eight O, or two atoms of that metal, drawn at random from the perfect cell, and the difference is added to the initial-state shift. A defect's cell is aligned with the perfect one on the levels of the half of the atoms that lie furthest from the defect. The atoms described are any hydroxyl's O, the nearest metal to any H on metal and, where electrons are trapped, the nearby metal or pair of metals whose spheres gain most s electrons in r²SCAN. Beside an H, those must also match the metals that hold the electrons in our DFT code. If that leaves no O or no metal, the most changed one is added, which is that within 4 Å whose 1s level the defect moves most, up or down. In, Ga and Zn count as bonded to O within 2.65, 2.35 and 2.5 Å, and to H within 2.45, 2.2 and 2.25, and H to O within 1.3.", "film's_making": "The film is modelled by 8 cubic, periodic and stoichiometric cells of 180 atoms, with no surface and no hydrogen of their own. A learned potential cooled each from a melt, at 10 K/ps from 1,900 to 700 K, at no pressure. r²SCAN relaxed the cells to zero pressure, though a cube keeps a shear stress of about 1 GPa, and aged them: it put a vacancy (neutral, and +2) or a proton at each O, or a hydride beside each metal atom, relaxed, undid that and relaxed again, and kept any form that was over 0.04 eV lower with no O–O or metal–metal bond. A wider search can still find lower ones. A sputtered or ALD film isn't made so, and its structure may differ.", "known_errors": "An initial-state shift can have the wrong sign beside a defect: in our first 450 or so defects, r²SCAN's hole added 0.4 to 1.0 eV at a hydroxyl, and took 0.3 to 1.0 eV from a metal with trapped electrons, 0.2 ± 0.1 from a hydride's metal and 0.1 ± 0.2 from an O beside a vacancy. Beside a charged defect that was alone, with no free carriers, the shifts would be roughly 0.2 eV higher for each positive charge and lower for each negative one, which can be 100% of them, and that isn't added. The few drawn atoms leave the zero of the shifts with a hole unsure by about 0.04 eV, or 8% of a shift of 0.5 eV. In five defects' cells, a cutoff of 600 eV or four k-points moved r²SCAN's shifts by at most 0.01 eV, or 2% of their mean size. Between gases, such shifts were within about 5% of those of PySCF with all electrons, though each metal had only two or three gases. No larger cell was tried, and no second code has repeated a film.", "lab_check": "Against hydroxyls' measured O 1s shifts in eight crystalline hydroxides and oxyhydroxides, r²SCAN's were 14% (0.16 eV) off on average, mostly too small, which passes our bar of 25%. LAK's and HSE06's were 12% off. In amorphous InGaZnO₄, ZnGa₂O₄ and ZnAl₂O₄, seven separations of O 1s from a metal's line, less the same in that metal's own oxide, were 92% (0.23 eV) off in r²SCAN, which misses that bar, though the sources themselves scatter by 0.1 to 0.3 eV. The shifts of metal–metal bonds in GaSe and InSe had the right sign and were 33% too small, but are too few for a test. No shift at a vacancy or a hydride was checked.", "series": "XPS shifts: added H atoms in amorphous In–Ga oxide (In:Ga = 1:5)", "cell": {"name": "cell 4, site 73", "atoms_with_no_defect": "In12 Ga60 O108", "side_Å": 13.06, "film's_density_g/cm³": 5.5}, "charge": "−1", "hydrogen_is": "a hydroxyl", "atoms_within_4_Å_of_the_defect_or_described_below,_by_their_numbers_in_this_cell,_xyz_in_Å": "H 180: 0.00 0.00 0.00; O 144: 0.91 0.13 0.38; O 80: -1.17 -0.50 -1.01; Ga 42: 1.25 1.55 1.62; In 4: 2.24 -1.07 -0.98; Ga 12: -0.58 -0.18 -2.72; Ga 69: -2.80 0.46 -0.59; O 76: -0.48 2.92 -0.48; O 73: -2.53 1.22 1.08; O 95: 1.34 -0.45 -2.82; O 123: -0.85 -3.04 0.20; Ga 17: -0.78 -2.37 1.94; O 149: -2.38 -1.36 1.77; Ga 63: -2.10 -2.30 -0.99; Ga 30: -1.54 2.80 0.99; O 108: -0.22 2.49 2.29; O 147: -2.48 1.73 -1.87; O 170: 3.63 0.01 0.04; O 97: -0.16 1.54 -3.30; O 156: 2.22 2.82 0.72; In 3: 1.03 -1.14 3.33; O 107: 2.17 0.67 2.91; Ga 61: -2.52 0.27 2.76; O 93: 2.53 2.21 -1.69; Ga 27: 1.32 3.46 -0.88; O 121: -0.87 -2.90 -2.32; O 158: 1.92 -3.05 -1.29; O 118: -3.64 -1.20 -0.88; Ga 57: 1.87 1.40 -3.18; Ga 68: -1.12 2.97 -2.39; O 98: -0.94 0.31 3.86", "about_this_form": ["Its H is bonded as at charge +1, and metals nearby trap the two further electrons. Except in Ga-rich films with no In, such forms nearly always lie over their site's form at +1 in HSE06, even with the Fermi level at the conduction edge.", "The film doesn't go back once this defect is undone, so its changes include a lasting rearrangement."], "atoms": [{"line": "O 1s of atom 144", "is": "a hydroxyl's O", "neighbours_(and_how_many_O_each_metal_has)": "Ga at 1.92 Å (4 O), In at 2.24 Å (5 O); H at 0.996 Å", "from_the_defect_Å": 1.0, "in_the_perfect_film": "Ga at 1.84 Å (4 O), In at 2.12 Å (5 O), In at 2.18 Å (5 O)", "moved_from_there_Å": 2.02, "initial-state_shift_in_r²SCAN_eV": 0.6, "of_which_the_change_from_the_perfect_film_eV": 0.6, "shift_with_the_hole_eV": {"r²SCAN": 0.94, "LAK": 1.08, "HSE06": 0.94}}, {"line": "In 3d of atom 3", "is": "a metal with a share of the trapped electrons", "neighbours": "O at 2.07, 2.18, 2.23 and 2.50 Å; nearest metal Ga at 2.60 Å", "from_the_defect_Å": 3.67, "in_the_perfect_film": "O at 2.05, 2.09, 2.09, 2.12 and 2.26 Å; nearest metal Ga at 3.04 Å", "moved_from_there_Å": 0.44, "s_electrons_gained_in_r²SCAN": 0.16, "initial-state_shift_in_r²SCAN_eV": 0.07, "of_which_the_change_from_the_perfect_film_eV": 0.11, "shift_with_the_hole_eV": {"r²SCAN": -0.38, "LAK": -0.37, "HSE06": -0.4}}, {"line": "Ga 2p of atom 17", "is": "a metal with a share of the trapped electrons", "neighbours": "O at 1.85, 1.86 and 1.90 Å; nearest metal In at 2.60 Å", "from_the_defect_Å": 3.16, "in_the_perfect_film": "O at 1.83, 1.84, 1.85 and 1.91 Å; nearest metal In at 3.05 Å", "moved_from_there_Å": 0.37, "s_electrons_gained_in_r²SCAN": 0.08, "initial-state_shift_in_r²SCAN_eV": -0.4, "of_which_the_change_from_the_perfect_film_eV": -0.17, "shift_with_the_hole_eV": {"r²SCAN": -0.85, "LAK": -0.92, "HSE06": -0.9}}], "other_atoms_within_4_Å": {"columns": "the atom (and its neighbours), its distance from the defect in Å, its initial-state shift in r²SCAN, and the change in that from the perfect film, in eV", "rows": ["O 80 (Ga3, was InGa2) 1.62 0.01 -0.01", "Ga 42 (4 O) 2.57 0.37 0.07", "In 4 (5 O) 2.66 0.72 0.31", "Ga 12 (4 O, was 5 O) 2.78 0.19 0.22", "Ga 69 (5 O, was 4 O) 2.90 -0.01 -0.04", "O 76 (Ga3) 3.00 -0.03 0.24", "O 73 (Ga3) 3.01 0.41 -0.05", "O 95 (In2Ga2) 3.15 0.91 0.59", "O 123 (Ga3) 3.16 -0.17 -0.72", "O 149 (InGa2) 3.26 -0.71 -0.05", "Ga 63 (5 O, was 4 O) 3.27 -0.02 -0.20", "Ga 30 (4 O) 3.35 0.41 0.10", "O 108 (Ga3) 3.39 0.75 0.07", "O 147 (InGa2) 3.56 -0.62 0.00", "O 170 (InGa2) 3.63 0.30 0.01", "O 97 (InGa3) 3.65 0.23 0.43", "O 156 (Ga3) 3.67 0.28 0.20", "O 107 (InGa2) 3.69 0.12 -0.30", "Ga 61 (5 O) 3.74 -0.04 0.15", "O 93 (Ga3) 3.76 0.16 0.15", "Ga 27 (5 O) 3.80 -0.28 0.21", "O 121 (Ga3) 3.81 -0.41 -0.20", "O 158 (InGa2, was InGa) 3.83 -0.13 0.31", "O 118 (Ga3) 3.93 0.11 -0.17", "Ga 57 (4 O, was 5 O) 3.94 0.56 0.40", "Ga 68 (5 O) 3.97 -0.28 0.15", "O 98 (InGa3, was InGa2) 3.98 0.12 0.17"]}, "initial-state_shifts_in_r²SCAN_of_the_cell's_107_O_other_than_a_hydroxyl's": {"mean_change_from_the_perfect_film_of_the_17_within_4_Å_eV": 0.04, "greatest_eV": {"here": 0.91, "at_the_same_sites_in_the_perfect_film": 1.01}, "number_over_+0.8_eV": {"here": 3, "at_the_same_sites_in_the_perfect_film": 3}}, "rough_addition_to_the_shifts_beside_the_defect_if_it_were_alone,_with_no_background_or_free_carriers,_as_a_point_charge_in_the_film's_calculated_static_permittivity_eV": -0.22, "mean_seconds_for_one_hole_on_16_vCPUs,_with_the_last_two_starting_from_r²SCAN's_orbitals": {"the start in PBEsol": 270, "r²SCAN": 376, "LAK": 458, "HSE06": 2841}, "run_times": ["r²SCAN ground state, with core levels and field gradients, in VASP, 2 runs (180 to 181 atoms): 686 to 709 s each on 16 vCPUs (AMD EPYC, Intel Xeon).", "single points with a core hole in r²SCAN, then LAK, then HSE06, in VASP, 3 runs (181 atoms): 3,151 to 5,196 s each on 16 vCPUs (AMD EPYC, Intel Xeon).", "LAK ground state, with core levels and field gradients, in VASP (181 atoms): 540 s on 16 vCPUs (Intel Xeon).", "HSE06 ground state, with core levels and field gradients, in VASP (181 atoms): 4,499 s on 16 vCPUs (AMD EPYC)."]}